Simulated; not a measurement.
{"material": "amorphous Si₆₂Al₂₈Mg₁₀ oxide", "family": "silicate glasses and oxynitrides", "design": {"base": "Si", "second": "Mg", "second_percent": 10, "third": "Al", "third_percent": 28, "fourth": null, "fourth_percent": 0, "nitrogen": 0}, "nominal_atomic_percent": {"Al": 10.14, "Mg": 3.62, "O": 63.77, "Si": 22.46}, "method": "One cell of this glass, which learned potentials quenched from the melt and DFT then relaxed. One cell's values scatter about the glass's. Springs kept the hot anions from pairing. So fast a quench leaves more disorder than a real glass has, and the composition may really crystallise or unmix. VASP then calculated the cells in r²SCAN+rVV10 at one k-point, without spin. A cell counts as relaxed if no force is over 0.15 eV/Å. A learned potential proposes how the ions follow a strain or a field, and directions in which it slides are pinned. That can leave one cell's modulus a fifth too high. The moduli are Voigt's averages, an upper bound. Neighbours are counted within 1.32 times the cation's usual distance to its three nearest anions, and their means are over the cations. The mean bond length averages each kind of bond's median. The formation energy is from the elements' crystals and molecules, whose runs had their own cutoff and k-meshes, with no correction. The electrons' responses are plain r²SCAN's. The spectrum is of independent electrons on a finer mesh, with the empty bands raised by HSE06's shift. Tauc's line is fitted where α is 30,000 to 200,000 per cm, and no gap is given where it ends well below the cells' lowest transitions. The index is at 633 nm, from ε∞ in a finite field, with that spectrum's dispersion.", "check_against_measurements": {"summary": "Against measurements on dense films and bulk glasses of oxides and oxynitrides, this method's mean error, and its root-mean-square error in a change, were: density 1% low and 5% (45 cases); Young's modulus 18% low and 21% (29 cases); index 1% high and 3% (34 cases); dielectric constant κ 3% low and 37% (76 cases); Tauc gap 13% low and 23% (31 cases, and 1 with no value). Over amorphous materials of all sorts, they were 1% high and 2% for 50 bond lengths, and 1% high and 13% for 53 coordination numbers. No formation energy or thermal conductivity was compared.", "properties": {"density": {"bar": "met", "least_change_taken_as_resolved": "12%"}, "Young's modulus": {"bar": "missed, with an error in a change of 21% (23% among films), against a bar of 11% and 64% for predicting no change", "least_change_taken_as_resolved": "26%"}, "refractive index": {"bar": "missed, with an error in a change of 4.1% among films, against a bar of 3.5% and 19% for predicting no change", "least_change_taken_as_resolved": "7%"}, "dielectric constant κ": {"bar": "missed, with an error in a change of 37% (45% among films), against a bar of 15% and 90% for predicting no change", "least_change_taken_as_resolved": "57%"}, "Tauc gap": {"bar": "missed, with an error in a change of 23%, against a bar of 9% and 39% for predicting no change", "least_change_taken_as_resolved": "26%"}, "mean bond length": {"bar": "missed, with an error in a change of 2.7% among films, against a bar of 2% and 22% for predicting no change", "least_change_taken_as_resolved": "4%"}, "mean coordination number": {"bar": "missed, with an error in a change of 13% (15% among films), against a bar of 10% and 69% for predicting no change", "least_change_taken_as_resolved": "17%"}}}, "atoms_in_the_cell": {"Al": 10, "Mg": 3, "O": 64, "Si": 23}, "density_g_per_cm3": 2.775, "youngs_modulus_gpa": 103.697, "mean_coordination": 4.278, "mean_bond_length_angstrom": 1.73, "formation_energy_ev_per_atom": -3.012, "static_dielectric_constant": 6.276, "refractive_index": 1.586, "tauc_gap_ev": 6.463, "bulk_modulus_gpa": 66.379, "shear_modulus_gpa": 41.826, "electronic_dielectric_constant": 2.485, "hse06_gap_between_levels_at_gamma_ev": 5.969, "failures": [], "structure_from_the_learned_potential": {"cubic_cell_side_angstrom": 10.67, "positions_angstrom": {"Al": [[0.848, 6.78, 5.83], [2.032, 7.113, 3.068], [0.504, 0.436, 4.756], [9.019, 0.296, 2.896], [3.378, 6.504, 6.752], [7.211, 6.021, 0.424], [2.635, 4.536, 4.662], [7.475, 6.885, 3.674], [7.51, 9.316, 9.174], [7.616, 1.327, 8.638]], "Mg": [[4.664, 5.287, 2.199], [6.797, 9.628, 4.931], [2.237, 10.246, 9.143]], "O": [[4.929, 8.552, 1.357], [6.185, 4.47, 5.96], [3.644, 1.899, 6.808], [10.241, 8.015, 1.174], [0.447, 7.364, 3.89], [9.279, 1.905, 7.979], [3.78, 8.226, 6.879], [8.302, 9.608, 1.962], [0.956, 2.699, 6.988], [8.843, 1.362, 1.465], [0.812, 2.387, 1.531], [4.25, 4.274, 3.961], [2.049, 8.304, 1.737], [6.183, 4.182, 8.673], [0.834, 10.394, 0.68], [8.432, 8.268, 4.462], [10.364, 1.527, 3.625], [1.247, 8.371, 9.801], [2.216, 0.449, 4.775], [7.892, 6.964, 1.827], [9.841, 4.387, 8.131], [7.685, 5.945, 7.614], [8.462, 5.706, 4.551], [7.412, 2.512, 10.182], [10.023, 6.876, 8.622], [3.931, 8.434, 9.546], [2.719, 3.401, 8.767], [2.877, 3.919, 0.617], [9.973, 4.064, 3.229], [6.578, 3.007, 3.836], [9.265, 3.34, 5.733], [8.493, 10.331, 8.068], [2.723, 0.7, 2.241], [3.834, 9.442, 3.642], [8.244, 8.265, 10.282], [6.183, 8.852, 8.189], [0.206, 5.204, 5.545], [1.321, 5.806, 10.106], [7.26, 0.177, 10.116], [2.49, 1.383, 10.413], [10.31, 9.848, 3.781], [5.999, 6.954, 10.29], [3.852, 6.938, 3.063], [1.687, 3.282, 3.926], [3.709, 6.281, 0.5], [2.924, 4.383, 6.4], [7.445, 0.536, 3.864], [6.126, 1.532, 7.839], [4.04, 10.483, 8.184], [2.487, 6.385, 5.08], [6.232, 1.407, 1.687], [4.815, 2.601, 10.232], [10.12, 0.389, 6.088], [6.243, 5.575, 3.408], [6.105, 8.173, 3.764], [1.792, 5.591, 2.174], [5.436, 10.537, 5.973], [10.602, 8.269, 6.069], [1.708, 6.7, 7.58], [4.888, 6.057, 7.48], [8.437, 5.357, 10.107], [6.144, 4.569, 0.747], [4.723, 1.207, 3.786], [0.564, 0.036, 8.478]], "Si": [[4.711, 8.289, 2.96], [6.226, 5.209, 7.415], [0.915, 8.754, 0.74], [4.592, 8.897, 8.068], [8.943, 5.647, 8.626], [0.399, 2.895, 3.048], [4.875, 0.827, 7.095], [2.557, 3.038, 7.202], [3.376, 0.312, 3.681], [2.293, 5.445, 0.665], [9.595, 4.633, 4.728], [7.481, 1.25, 0.678], [8.651, 8.306, 1.155], [6.241, 1.519, 3.329], [5.848, 4.338, 4.39], [10.039, 8.423, 4.557], [1.645, 1.062, 1.137], [10.057, 3.161, 7.13], [6.117, 3.559, 10.137], [3.239, 2.83, 10.154], [9.955, 0.313, 7.649], [4.63, 7.591, 0.078], [0.913, 6.94, 9.003]]}}, "structure_relaxed_by_dft": {"cubic_cell_side_angstrom": 10.64, "positions_angstrom": {"Al": [[0.835, 6.763, 5.817], [2.03, 7.083, 3.087], [0.512, 0.444, 4.74], [9.004, 0.297, 2.89], [3.357, 6.47, 6.73], [7.183, 5.995, 0.431], [2.637, 4.526, 4.641], [7.442, 6.87, 3.66], [7.491, 9.275, 9.129], [7.614, 1.315, 8.606]], "Mg": [[4.641, 5.24, 2.17], [6.796, 9.588, 4.927], [2.267, 10.197, 9.117]], "O": [[4.91, 8.536, 1.337], [6.152, 4.466, 5.946], [3.658, 1.926, 6.771], [10.212, 7.96, 1.17], [0.43, 7.329, 3.891], [9.277, 1.888, 7.973], [3.743, 8.204, 6.827], [8.292, 9.58, 1.959], [0.966, 2.699, 6.964], [8.838, 1.356, 1.457], [0.795, 2.41, 1.512], [4.24, 4.246, 3.944], [2.038, 8.286, 1.768], [6.162, 4.163, 8.646], [0.794, 10.366, 0.714], [8.399, 8.249, 4.463], [10.339, 1.528, 3.608], [1.258, 8.34, 9.795], [2.221, 0.452, 4.785], [7.858, 6.944, 1.826], [9.812, 4.377, 8.12], [7.663, 5.938, 7.597], [8.403, 5.693, 4.567], [7.406, 2.501, 10.146], [9.988, 6.876, 8.6], [3.914, 8.423, 9.49], [2.725, 3.399, 8.75], [2.893, 3.905, 0.63], [9.924, 4.066, 3.229], [6.584, 3.005, 3.821], [9.215, 3.319, 5.73], [8.485, 10.283, 8.038], [2.701, 0.718, 2.243], [3.815, 9.417, 3.623], [8.216, 8.233, 10.248], [6.169, 8.821, 8.134], [0.177, 5.191, 5.563], [1.291, 5.763, 10.074], [7.248, 0.166, 10.077], [2.472, 1.368, 10.383], [10.291, 9.823, 3.769], [5.974, 6.918, 10.254], [3.851, 6.901, 3.039], [1.672, 3.281, 3.927], [3.669, 6.278, 0.478], [2.922, 4.407, 6.388], [7.437, 0.53, 3.863], [6.138, 1.539, 7.785], [4.041, 10.468, 8.142], [2.468, 6.371, 5.042], [6.226, 1.399, 1.681], [4.811, 2.557, 10.197], [10.106, 0.397, 6.071], [6.217, 5.564, 3.381], [6.088, 8.155, 3.747], [1.778, 5.568, 2.177], [5.415, 10.502, 5.932], [10.57, 8.258, 6.066], [1.701, 6.676, 7.56], [4.865, 6.056, 7.481], [8.416, 5.338, 10.094], [6.112, 4.547, 0.747], [4.713, 1.22, 3.769], [0.582, 0.017, 8.472]], "Si": [[4.694, 8.265, 2.942], [6.203, 5.205, 7.4], [0.909, 8.728, 0.762], [4.578, 8.876, 8.001], [8.918, 5.639, 8.613], [0.389, 2.906, 3.034], [4.875, 0.84, 7.055], [2.563, 3.047, 7.183], [3.369, 0.32, 3.675], [2.27, 5.42, 0.664], [9.54, 4.62, 4.734], [7.476, 1.239, 0.669], [8.627, 8.275, 1.151], [6.238, 1.515, 3.324], [5.839, 4.33, 4.371], [10.005, 8.404, 4.549], [1.617, 1.068, 1.137], [10.034, 3.152, 7.119], [6.102, 3.534, 10.107], [3.236, 2.808, 10.134], [9.947, 0.297, 7.633], [4.606, 7.575, 0.057], [0.909, 6.92, 8.984]]}}, "run_times": ["melt and quench on the learned potential PET-MAD-S 1.6 (with VASP's single points, to correct its pressure), 6 runs (97 to 100 atoms): 4,605 to 7,451 s each on 4 vCPUs (AMD EPYC).", "r²SCAN+rVV10 relaxation in VASP, 6 runs (97 to 100 atoms): 193 to 516 s each on 16 vCPUs (AMD EPYC, Intel Xeon).", "r²SCAN response to a field in VASP, 4 runs (99 to 100 atoms): 630 to 1,419 s each on 16 vCPUs (AMD EPYC, Intel Xeon).", "r²SCAN response to a field in VASP (again, by damped steps, as the Born charges had missed their sum rule), 2 runs (99 atoms): 1,559 to 1,832 s each on 16 vCPUs (AMD EPYC).", "r²SCAN+rVV10 force constants in VASP, 4 runs (99 to 100 atoms): 534 to 921 s each on 16 vCPUs (AMD EPYC).", "r²SCAN+rVV10 elastic constants in VASP, 6 runs (97 to 100 atoms): 649 to 1,152 s each on 16 vCPUs (AMD EPYC, Intel Xeon).", "HSE06 levels in VASP, 4 runs (99 to 100 atoms): 140 to 212 s each on 16 vCPUs (AMD EPYC).", "r²SCAN optical spectrum in VASP, 4 runs (99 to 100 atoms): 348 to 757 s each on 16 vCPUs (AMD EPYC, Intel Xeon)."]}